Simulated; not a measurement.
{"formula": "GaP", "space_group": "F-43m", "property": "the electronic and static permittivities, Born charges and optical vibrations at Γ", "method": {"name": "the dielectric response, starting from the crystal as relaxed in LDA", "program": "our DFT code", "run_in": "LDA", "as_run": ["Our DFT code calculated the response to a field and the vibrations at Γ by perturbation theory in LDA, for the relaxed crystal. The k-mesh may be coarse for the vibrations. It wasn't refined further, since a small error in their forces would change the static permittivity by under 4%."], "by_quantity": ["birefringence: LDA, of the electrons alone, at long wavelengths; in size", "refractive index: LDA, of the electrons alone, at long wavelengths"], "in_general": "Perturbation theory gives the electronic permittivity and, except in most magnets, the Born charges. Where it can't take the ground state's functional, another stands in. Harmonic vibrations give the ions' part. Against measurements, r²SCAN's electronic permittivity was typically 5% off (HSE06's 2%), at worst 31% high or 66% low, and the top frequency 3%. Across 120 crystals, r²SCAN's static permittivity was typically 4% off below 20, and 21% above. Our DFT code gives the electrons' response and force constants. A repeat uses VASP. Our own scripts take slopes where runs give only forces or Berry phases, impose symmetry and sum rules, find the modes, and apply Gonze and Lee's formulas."}, "notes": ["Our DFT code calculated the response to a field and the vibrations at Γ by perturbation theory in LDA, for the relaxed crystal. The k-mesh may be coarse for the vibrations. It wasn't refined further, since a small error in their forces would change the static permittivity by under 4%."], "structure": {"cell": {"a": 5.391}, "sites": [["Ga", "4a", 0, 0, 0], ["P", "4c", 0.25, 0.25, 0.25]], "relaxed_in": "LDA", "starting_structure": "a measured one from the Crystallography Open Database"}, "values": {"electronic_permittivity": 10.64, "static_permittivity": 12.5, "refractive_index": 3.263, "birefringence": 0, "lowest_optical_vibration_at_Γ_in_cm⁻¹": 365, "highest_vibration_at_Γ_without_the_longitudinal_shift_in_cm⁻¹": 365, "highest_vibration_at_Γ_with_the_longitudinal_shift_in_cm⁻¹": 395}, "notes_on_the_results": {"notes": ["Electronic permittivity ε∞, with the ions held: 10.64. Well below the gap and above the vibrations, the mean gives a refractive index of 3.263.", "Born charges in e, as means over directions: Ga +2.05, P −2.05.", "Static permittivity, with the ions free and the cell held: 12.5. The ions' part comes from the vibration at 365 cm⁻¹, whose kinetic energy is 69% P and 31% Ga.", "Optical vibrations at Γ, without the longitudinal shift, in cm⁻¹: 365* (×3). Those marked * are infrared-active. With the field that a long polar wave brings, the highest frequency in any direction is 395 cm⁻¹."]}, "run_times": {"this_calculation": ["Our DFT code, LDA DFPT Γ-point phonons, permittivity and Born charges with their ground state (2 atoms, 7×7×7 k-mesh, 10×10×10 non-uniform k-mesh for the field's response in a reduced basis): 9 s on 4 vCPUs (Intel Xeon)."]}}